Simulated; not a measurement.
{"formula": "SrFeTi(PO4)3", "space_group": "R3c", "property": "magnetic ground state among collinear orders", "method": {"name": "r²SCAN+U (U = 2.5 eV on Fe and 1.4 eV on Ti)", "program": "dft", "known_error": "On oxides and halides with a U in our tests, it told rightly whether a magnet has a net moment or is an antiferromagnet in 158 of 184, missed measured ordered moments by 0.3 μB on average, and gave an order to 10 of 11 that really have none. Its competing phases and elements may have used one too. Put on one zero, their energies agreed within 0.13 meV per atom in nine of ten, but about one magnetic run in fifty ended in another state."}, "notes": ["The moments are spins alone, and a site's is that within a sphere whose radius is about 0.4 of its atom's shortest bond.", "A label such as O2 counts that element's sites, in the structure's order.", "In our tests on oxides, the gap in r²SCAN with a U missed measured ones by 0.5 eV on average, and was about as often too wide as too narrow."], "caution": "Some of these results are doubtful; see the notes after them.", "values": {"magnetic_order": "antiferromagnetic", "kind_of_order_is_decided_in_this_method": true, "net_moment_μB_per_formula_unit": 0.0, "site_moments_μB": {"Fe": [4.05, -4.05], "O2": [0.07, -0.07], "O4": [0.05, -0.05]}, "list_of_orders": [{"order": "the ground state's order (spins opposed in all of the Fe–Fe pairs at 6.19 Å)", "energy_meV_per_magnetic_atom": -19.0}, {"order": "spins opposed in 2/3 of the Fe–Fe pairs at 6.19 Å", "energy_meV_per_magnetic_atom": -12.7}, {"order": "spins opposed in half of the Fe–Fe pairs at 6.19 Å", "energy_meV_per_magnetic_atom": -9.6}, {"order": "spins opposed in 1/3 of the Fe–Fe pairs at 6.19 Å", "energy_meV_per_magnetic_atom": -6.4}, {"order": "parallel spins", "energy_meV_per_magnetic_atom": 0}]}, "structure": {"cell": {"a": 8.515, "c": 22.605}, "sites": [["Sr", "6a", 0, 0, 0.0006], ["Fe", "6a", 0, 0, 0.1483], ["Ti", "6a", 0, 0, 0.3493], ["P", "18b", -0.0011, 0.2881, 0.2478], ["O", "18b", 0.0386, 0.1935, 0.908], ["O", "18b", 0.0365, 0.2111, 0.1927], ["O", "18b", 0.1616, 0.4649, 0.9706], ["O", "18b", 0.1578, 0.4798, 0.2557]], "relaxed_in": "r²SCAN+U (U = 2.5 eV on Fe and 1.4 eV on Ti)", "starting_structure": "a calculated one from the Materials Project"}, "ground_state": {"method": "r²SCAN+U", "program": "dft", "energy_above_hull_meV_per_atom": 4}, "notes_on_the_results": {"notes": ["By their coarse meshes of k-points, the list's energies can be several meV off.", "Spins are opposed in all of the Fe–Fe pairs at 6.19 Å and in none at 8.52 Å. The spins form alternating (001) layers, 3.8 Å apart. With its spins parallel, the net moment is 5.00 μB per formula unit, which counts the spin outside the spheres too.", "This is the lowest state found from six collinear starts. The list's distances and energies, per Fe, are from rougher runs with fewer k-points, on the structure relaxed from parallel spins. With the full k-points, and relaxed only where that promised a gain, this state lies 19.0 meV per Fe below parallel spins. Relaxing this order promised next to no gain, so its structure is the one to which the parallel start relaxed. The list leaves out the state without moments, which lies at +3176."]}}